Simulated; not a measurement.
{"formula": "SmOF", "space_group": "R-3m", "property": "point defect", "of": {"defect": "interstitial O"}, "method": {"name": "r²SCAN supercell at one k-point, searched from several starting structures in PBEsol, corrected for its size, and set against HSE06's band edges", "program": "VASP 6.6.1, with our DFT code for the band edges and the permittivity, and pydefect 0.10.1 for the correction"}, "notes": ["Charges from +2 to −2 were calculated, in a supercell of 66 atoms whose images lie 10.3 Å apart. There, at one mean-value k-point, away from Γ, VASP relaxed 25 defect structures with PBEsol, and then, with r²SCAN, the best at each charge that the defect held. A relaxation stops, often at its first step in the second functional, once it is predicted to gain under 4 meV more in the first or 8 meV in the second, and that gain is counted. One that runs out of steps may have up to 50 meV left. The size correction (after Kumagai and Oba) uses a static permittivity of 11.7 to 12.7 by axis.", "Aligned by the mean electrostatic potential, HSE06's valence-band top lies 0.71 eV below r²SCAN's, and its conduction-band bottom 0.40 eV above r²SCAN's, whose gap is 5.13 eV with the supercell's settings. The 4f electrons of Sm are held in the core, so any band edge, level or trapping that they would bring is left out. Unless it is said below, a deep level stays put while those edges move, so its depth changes by that edge's shift.", "The remaining notes are on the crystal's structure and ground state.", "Sm is calculated as trivalent, with its 4f electrons held in the core, so their moment and levels are left out. Its PAW file is pslibrary's, regenerated with an added f projector that was set by agreement with VASP.", "Sm's empty 4f level may really lie below the conduction band, and narrow the gap.", "The gap in r²SCAN is usually too narrow, unless a real 4f level lies inside it."], "caution": "Some of these results are doubtful; see the notes after them.", "structure": {"cell": {"a": 3.898, "c": 19.401}, "sites": [["Sm", "6c", 0, 0, 0.2419], ["O", "6c", 0, 0, 0.1215], ["F", "6c", 0, 0, 0.3697]], "relaxed_in": "r²SCAN", "starting_structure": "a calculated one from the Materials Project"}, "values": {"host_band_gap_eV": 6.24, "stable_charges": [2, 1, 0, -1, -2], "transition_levels": [{"charges": "+2/+1", "above_valence_band_eV": 0.79, "below_conduction_band_eV": 5.45}, {"charges": "+1/0", "above_valence_band_eV": 0.95, "below_conduction_band_eV": 5.29}, {"charges": "0/-1", "above_valence_band_eV": 2.39, "below_conduction_band_eV": 3.85}, {"charges": "-1/-2", "above_valence_band_eV": 2.5, "below_conduction_band_eV": 3.74}], "formation_energy_with_fermi_level_at_valence_band_top_eV": {"+2": 0.57, "+1": 1.35, "0": 2.31, "-1": 4.7, "-2": 7.19}, "formation_energy_with_fermi_level_in_mid_gap_eV": 0.95, "growth_for_these_energies": {"favours_the_defect": "most", "chemical_potentials_from_elements_at_0_K_eV": {"O": -1.1}, "in_equilibrium_with": ["O₂ gas at 1000 K and 1 bar"]}, "opposite_growth": {"chemical_potentials_from_elements_at_0_K_eV": {"O": -6.49}, "in_equilibrium_with": ["elemental Sm", "solid SmF₃ from the Materials Project"], "adds_to_formation_energy_eV": 5.39}, "unpaired_electrons": {"+2": 0, "+1": 1, "0": 0, "-1": 1, "-2": 0}, "capture_of_a_carrier": {"charge_before": -1, "captures": "electron", "zero_phonon_line_eV": 3.74, "relaxation_energy_eV": 1.38, "mean_phonon_energy_meV": 52, "huang_rhys_factor": 26.4, "classical_barrier_to_nonradiative_capture_eV": 1.0, "emission_peak_if_radiative_eV": 2.36, "emission_width_at_300_K_eV": 0.72}}, "ground_state": {"method": "r²SCAN", "program": "our DFT code", "energy_above_hull_meV_per_atom": 0, "magnetic_order_without_4f_moments": "none"}, "notes_on_the_results": {"notes": ["At a charge of −2, it has 6 Sm at 2.52 Å, 6 O at 2.58 Å and 2 F at 2.64 Å. At a charge of −1, with one unpaired electron and 64% of the atoms' spin on one O, it has 6 O at 2.44 to 2.57 Å, 6 Sm at 2.59 to 2.63 Å and 2 F at 2.63 Å. At a charge of 0, it has 1 O at 1.46 Å. At a charge of +1, with one unpaired electron and 81% of the atoms' spin on two O, it has 1 O at 1.42 Å. At a charge of +2, it has 2 O at 1.47 Å.", "The competing phases have Sm only as trivalent, so a real phase with another valence could raise the defect's least cost. From its element at 0 K, whatever else that would form, it costs 1.10 eV less.", "At a charge of −1 the defect can capture an electron from the conduction-band bottom, which frees 3.74 eV. The atoms then move, by 3.1 amu^½ Å in mass-weighted distance, and give 1.38 eV to phonons, so the emission peaks at 2.36 eV. Of that relaxation, 0.46 eV is the correction for the cell's size, mostly for the ions' polarisation beyond it. The motion and its forces are only those within the cell. By the forces that set off that motion, the phonons' mean energy is 52 meV, and so the Huang–Rhys factor is 26. That makes the band 0.63 eV wide at half its height in the cold, and 0.72 eV at 300 K. The two states' parabolas cross 1.0 eV up, which is the classical barrier to capture without light. Any error in HSE06's gap passes into these energies. Stiff modes rule the phonons' mean energy, so the Huang–Rhys factor is a lower bound. The electron is taken from its band's edge, though by this method it first traps itself in this crystal, by perhaps 0.60 eV, which would lower the zero-phonon line by as much. In our tests in GaN, this method's emission peaks were 0.15 to 0.9 eV too low.", "F₂ and O₂ are taken as no richer than at 1000 K and 1 bar, and all else is at 0 K. With the Fermi level less than 2.64 eV below the conduction-band bottom its energy is below zero, so it would form until it had pushed the Fermi level back.", "By this method, the last hole at a charge of +2 is bound hardly more deeply, if at all, than one that traps itself in the perfect crystal, which gains 0.76 eV with its self-interaction avoided. So it may belong or pass to the host, and that charge may not be stable. The charges +1 and −1 are stable by 0.08 eV at most, which is within this method's error, so they may not all be stable. Each charge's spin was chosen at a k-point that splits degenerate levels, and in PBEsol unless another came close there, so a higher one may be the true one. Only its likeliest places were calculated, so a lower one may have been missed. Only the nearest neighbours are listed, so longer bonds may be left out. HSE06 often makes so wide a gap too narrow, by a few tenths of an eV or, in the widest, by over 2 eV, so levels may lie further from one edge or both than is given, and one just inside the true gap may be missed. The edges' error also passes into the formation energies of charged states, and of those with a shallow or localised carrier."], "on_the_method": {"known_error": "This sort of defect wasn't checked systematically, but donors' levels deeper than 0.1 eV were 0.4 eV from measured ones on average, and anion vacancies' 0.6 eV; formation energies were 0.5 eV off for Schottky and Frenkel pairs, nearly all in halides, and a like calculation of neutral oxygen vacancies was 0.8 eV off."}}, "run_times": {"this_property": ["Our DFT code, r²SCAN single point (6 atoms, 108 k-points): 3 s on 4 vCPUs (Intel Xeon 6975P-C).", "Our DFT code, HSE06 single point with band energies (6 atoms, 64 k-points, bands at 2 k-points): 18 s on 16 vCPUs (Intel Xeon).", "Our DFT code, r²SCAN single point with band energies (6 atoms, 256 k-points, bands at 4 k-points): 9 s on 4 vCPUs (Intel Xeon Platinum 8259CL).", "Our DFT code, r²SCAN DFPT Γ-point phonons, permittivity and Born charges with their ground state (6 atoms, 108 k-points): 70 s on 4 vCPUs (AMD EPYC).", "pydefect, finite-size charge corrections, 22 runs: 1 to 3 s each on 4 vCPUs (AMD EPYC), summing to 47 s.", "Its runs, timed or not, include those on the perfect crystal, and any on an element, but not those behind its hull of competing phases."]}}